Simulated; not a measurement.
{"formula": "Ag4In3Sn2", "space_group": "C2/m", "property": "optical response and colour of a metal", "method": {"name": "r²SCAN", "program": "dft", "known_error": "In our tests on 21 metals, its reflectance near 633 nm missed the measured one by 4 percentage points in the median, but by 19 to 28 in copper, TiN and AuAl₂, and in an earlier test by 38 in VN."}, "notes": ["The spectrum is that of independent particles, without local fields or spin–orbit coupling. The free electrons' damping isn't calculated, but taken as 0.1 eV. The transitions between bands are smeared by 0.1 eV, and their lifetimes, which would smooth peaks and dips, are left out.", "A reflectance is a flat surface's at normal incidence, and the colour is that of its mirror reflection in daylight. They and ε are means over polarisations. The film is free-standing and has that mean ε, and the sunlight is AM1.5G. The sphere is far smaller than the wavelength, and a value for a range is a mean over photon energy.", "r²SCAN puts the filled d bands of Ag too high, so any transitions from them begin too low, in a true metal by some tenths of an eV.", "The lowest plasmon is taken as the first energy at which ε₁ rises through zero with an ε₂ under 2, or under 5 if that zero is sharp. The strongest peak of energy loss can lie far higher. Over 8 eV ε₁ often grazes zero, so the plasmon can be many eV wide, and another zero could have counted. Its energy hasn't been tested against measurement.", "The remaining notes are on the crystal's structure and ground state.", "r²SCAN puts grey tin, the reference for Sn, about 0.1 eV per atom too far below white tin, the metal (against the real difference in Mehl et al., arXiv:2010.07168). So a metal's formation energy can be about 0.1 eV too high for each Sn atom, as our fit to measured intermetallics also finds, with a wide scatter. That changes its energy above the hull only where elemental Sn is a competing phase."], "values": {"unscreened_plasma_energy_of_free_electrons_eV": 6.34, "least_unscreened_plasma_energy_over_polarisations_eV": 5.63, "polarisation_of_plasmon_and_onset": "in the direction in which the crystal conducts best", "lowest_plasmon_eV": 10.64, "interband_onset_eV": null, "reflectance_percent": {"450 nm": 75, "550 nm": 74, "633 nm": 76, "650 nm": 77}, "permittivity_at_633_nm": {"ε1": -21, "ε2": 19}, "interband_ε2": {"0.5 eV": 107, "0.75 eV": 79, "1 eV": 57, "1.25 eV": 35, "1.5 eV": 27, "2 eV": 18, "3 eV": 8.1, "5 eV": 2.8}, "plasmonic_quality_−ε1/ε2_at_633_nm": 1.1, "colour_CIELAB": {"L*": 89, "a*": 1, "b*": 0, "C*": 1}, "sunlight_absorbed_by_an_opaque_piece_percent": 21, "daylight_through_a_10_nm_film_percent": 20, "width_of_hyperbolic_range_eV": 0.0, "absorption_of_a_small_sphere_in_water_um2_per_um3": {"400 to 700 nm": 11, "700 to 1350 nm": 2.4}, "mean_interband_ε2_from_800_to_2500_nm": 57}, "structure": {"cell": {"a": 9.882, "b": 4.558, "c": 9.65, "beta": 106.77}, "sites": [["Ag", "4i", 0.1086, 0, 0.6271], ["Ag", "4i", 0.353, 0, 0.8655], ["In", "2a", 0, 0, 0], ["In", "4i", 0.3757, 0, 0.5678], ["Sn", "4i", 0.3452, 0, 0.1752]], "relaxed_in": "r²SCAN", "starting_structure": "a calculated one from the Alexandria database"}, "ground_state": {"method": "r²SCAN", "program": "dft", "energy_above_hull_meV_per_atom": 112, "magnetic_order": "none"}, "notes_on_the_results": {"notes": ["The free electrons' plasma energy is 6.34 eV (6.8 at 53° from c, 6.5 along b and 5.6 at 36° from a). The plasmon is given for light polarised in the direction in which the crystal conducts best. With the transitions between bands, the lowest plasmon lies at 10.64 eV, where that polarisation's ε₁ rises through zero and ε₂, with the free electrons' part, is 0.87.", "For light polarised in the direction in which the crystal conducts best, the ε₂ of the transitions between bands is already over 1 at 0.3 eV, the lowest energy that is looked at, so no onset is given. A clear window, in which it stays under 1 just above the plasmon, is looked for only where the plasmon lies under 5 eV.", "At 633 nm, by axis, ε is −28 + 17i nearly perpendicular to the bc plane, −20 + 22i along b and −15 + 18i at 3° from c. Depending on the polarisation, the reflectance runs from 72 to 82%, a contrast of 10 points.", "The absorption of a small sphere of it in water has no strong, clear peak between 0.5 and 5 eV, but rises to 194 μm² per μm³ by 5 eV. The sphere's plasmon needs ε₁ near −3.5 and a small ε₂."]}, "run_times": {"this_property": ["r²SCAN single point with independent-particle optics (9 atoms, 300 k-points, 132 bands, k·p interpolation between the k-points): 3.8 min on 4 vCPUs (Intel Xeon)."]}}